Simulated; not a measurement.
{"formula": "Cs2MoS4", "space_group": "Pnma", "property": "surface energy and band edges", "of": {"face": "(0 0 1)", "termination": "Cs, with 2 S at 0.24 Å beneath it as cut"}, "method": {"name": "r²SCAN+rVV10 on a slab, with HSE06 for the band edges that are marked so", "program": "dft", "known_error": "In our tests on ten faces, ionisation energies were on average 0.4 eV off in HSE06 and 0.8 in r²SCAN, and up to 1.1 and 1.7 too low (MgO), and seven faces' affinities 0.3 and 0.4 eV off on average, and up to 0.9 and 1.2; the surface energy is untested."}, "notes": ["The cut breaks 16.6 Cs–S (3.52 to 4.03 Å) bonds per nm², for the two new faces together.", "The slab is bare and stoichiometric. A learned potential (PET-OMat) chose its cut and starting positions, from which r²SCAN+rVV10 relaxed it, with its middle held. A reconstruction may have been missed.", "The remaining notes are on the crystal's structure and ground state.", "The gap in r²SCAN+rVV10 is typically 20 to 30% too narrow, by our tests."], "structure": {"cell": {"a": 10.013, "b": 7.2, "c": 12.705}, "sites": [["Cs", "4c", 0.0377, 0.25, 0.168], ["Cs", "4c", 0.3405, 0.25, 0.8962], ["Mo", "4c", 0.2507, 0.25, 0.5786], ["S", "4c", 0.209, 0.25, 0.4097], ["S", "4c", 0.467, 0.25, 0.6073], ["S", "8d", 0.1611, 0.0034, 0.6492]], "relaxed_in": "r²SCAN+rVV10", "starting_structure": "a measured one from the Crystallography Open Database", "slab": {"atoms": 56, "thickness_A": 25.4, "surface_cell": {"a": 7.2, "b": 10.01, "gamma": 90.0}}}, "values": {"surface_energy_J_per_m2": 0.2, "ionisation_energy_eV": 5.21, "electron_affinity_eV": 3.24, "ionisation_energy_hse06_eV": 5.52, "electron_affinity_hse06_eV": 2.97, "gap_at_face_eV": 1.97, "tensile_surface_stress_averaged_over_directions_N_per_m": 0.1, "outer_atoms_move_out_from_slab_middle_A": {"Cs": 0.04}}, "ground_state": {"method": "r²SCAN+rVV10", "program": "dft", "energy_above_hull_meV_per_atom": 0, "magnetic_order": "none"}, "run_times": {"this_property": ["The learned potential PET-OMat, first guess at the structure, which DFT may not use (28 atoms): 12 s on 4 vCPUs (AMD EPYC).", "The learned potential PET-OMat, screening and relaxations of candidate slabs, 3 runs (at most 128 atoms): from 2.1 min (1 face) to 14 min (13 faces) on 16 vCPUs (AMD EPYC), summing to 19 min.", "r²SCAN+rVV10 relaxation in a fixed cell (28 atoms, 6 k-points, cell with vacuum, 5 steps): 73 s on 4 vCPUs (Intel Xeon 6975P-C).", "r²SCAN+rVV10 relaxation in a fixed cell, 5 runs (cell with vacuum): from 24 s (56 atoms, 6 k-points, 4 steps) to 59 s (84 atoms, 6 k-points, 5 steps) on 16 vCPUs (AMD EPYC), summing to 3.2 min.", "r²SCAN+rVV10 single point, 4 runs (28 atoms): from 25 s (12 k-points) to 36 s (4 k-points, cell with vacuum) on 4 vCPUs, summing to 1.9 min.", "r²SCAN+rVV10 single point, 8 runs: from 10 s (28 atoms, 24 k-points) to 55 s (84 atoms, 6 k-points, cell with vacuum) on 16 vCPUs, summing to 3.7 min.", "r²SCAN+rVV10 single point with band energies, 4 runs: from 9 s (28 atoms, 18 k-points, bands at 1 k-point) to 1.8 min (84 atoms, 6 k-points, bands at 14 k-points, cell with vacuum) on 16 vCPUs (AMD EPYC), summing to 4.2 min.", "r²SCAN+rVV10 single point with band energies (28 atoms, 12 k-points, bands at 1 k-point): 18 s on 4 vCPUs (AMD EPYC).", "HSE06 single point with band energies (28 atoms, 8 k-points, bands at 1 k-point): 26 s on 32 vCPUs (AMD EPYC).", "HSE06 single point, 3 runs (cell with vacuum): from 35 s (28 atoms, 4 k-points) to 81 s (56 atoms, 2 k-points) on 16 vCPUs (AMD EPYC), summing to 3.0 min.", "Together these used 9.4 vCPU-hours.", "These runs were for 3 cuts of its faces together."]}}